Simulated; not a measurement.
{"reaction": "Rh(Me-amd)(CO)2 → Rh(Me-amd)(CO) + CO", "what": "Loss of CO from dicarbonyl(N,N'-dimethylacetamidinato)rhodium as a neutral molecule, in the gas", "ligands": {"Me-amd": "N,N'-dimethylacetamidinato", "CO": "carbonyl"}, "about": "Each species is calculated as one uncharged molecule in vacuum, in its lowest form found, whatever its form in a real solid, liquid or vapour. Molecules are chosen to fill series, and some have never been made.", "series": ["Loss of CO from Rh(CO)2Z as a neutral molecule, in the gas"], "method": {"program": "The DFT code, in Gaussian basis sets, with all electrons and scalar relativity (X2C).", "structures": "Shapes, conformers and spins were searched with the learned potential OrbMol-v2. The lowest few of each spin were then relaxed in PBE0-D3(BJ), which also gave the harmonic vibrations. That used x2c-TZVPPall on C and H, and the energies' basis on other atoms.", "energies": "Single points on those structures, each with a search for lower electronic states, in x2c-TZVPPall (quadruple zeta from K on) with added diffuse functions, and with no counterpoise correction. Open shells are unrestricted, and so is a singlet where that lowers it. Each species has the spin that is lowest in ωB97M-V, which is the main method. ωB97M(2) is a double hybrid. Its second-order term can fail badly for a partly filled d shell, above all in the first row.", "CCSD(T)": "On restricted Hartree–Fock orbitals, in x2c-TZVPPall, plus MP2's change on going to x2c-QZVPPall with added diffuse functions. Hf to Hg instead have cc-pwCVTZ-PP and cc-pwCVQZ-PP, with core potentials. The valence is correlated, with any shells just under it, and the rest is frozen. It isn't extrapolated to a complete basis.", "thermal_terms": "An ideal gas at 1 bar, of rigid rotors with PBE0-D3(BJ)'s unscaled harmonic vibrations. The entropy of modes under about 100 cm⁻¹ is damped by Grimme's formula. Only one conformer counts, so entropies and free energies of floppy molecules are rough. All the methods share these terms, and the spin–orbit shift.", "charges_and_bond_orders": "Intrinsic charges and spin populations come from the DFT code's own form of intrinsic atomic orbitals, and bond orders are Wiberg–Mayer indices in similar orbitals.", "spin_orbit_coupling": "Its shift is that of self-consistent two-component PBE0, in a triple-zeta basis with spin–orbit core potentials on heavy atoms. A light degenerate radical has its first-order lowering instead, and a free F, Cl or Br atom has its hydride's shift plus that lowering (an atom's from the DFT code's built-in PBE atom)."}, "check_against_measurements": "This reaction counts as unchecked, as the check had too few cases like it. On 25 measured binding enthalpies of neutral ligands (mostly CO on transition metals, and amines and ethers on group 13), ωB97M-V is off by a mean of 13 kJ/mol (12%), and misses the marks that were set beforehand.", "check_of_the_search": "Of 139 random reactions that were searched again, with 2.5 times the effort and other random starts, 0 of 263 species and 2 of 32 saddles came out over 4 kJ/mol lower. The largest fall in a barrier was 41 kJ/mol (13%). The reaction enthalpies moved by a mean of 0.1 kJ/mol (0.04%). That leaves out 1 whose repeat hadn't ended.", "products_less_reactants": {"enthalpy_at_298_K_kJ_per_mol": {"ωB97M-V": 198.1, "PBE0-D3(BJ)": 225.5, "r²SCAN-D4": 243.0, "ωB97M(2)": 221.9, "CCSD(T)": 214.1}, "agreement": "The 5 values agree on its sign. They span 45 kJ/mol, or 23% of ωB97M-V's.", "its_parts_kJ_per_mol": {"ωB97M-V electronic energy": 205.5, "spin–orbit shift": -0.5, "PBE0-D3(BJ) zero-point energy": -9.9, "heating to 298 K": 2.9}, "PBE0-D3(BJ)_entropy_at_298_K_J_per_mol_K": 162, "ωB97M-V_Gibbs_energy_at_1_bar_kJ_per_mol": {"298 K": 150, "500 K": 116, "700 K": 83}, "D3(BJ)_dispersion's_part_of_PBE0's_value_kJ_per_mol": 7.4}, "the_broken_bond_in_PBE0-D3(BJ)": {"ligand": "CO", "distances_Å": {"Rh–C": 1.846}, "bond_order": 1.02, "relaxed_force_constant_N_per_m": 327, "ligand's_intrinsic_charge_e": -0.05, "ligand's_Bader_charge_e": -0.12, "electronic_energy_to_part_the_unrelaxed_fragments_kJ_per_mol": 243, "their_relaxation_afterwards_kJ_per_mol": {"the rest": -8, "the ligand": -2}}, "ceilings_on_the_rate": {"method": "A rough ceiling, as no path was searched: the equilibrium constant, times the rate at which the two products would rejoin if every collision of hard spheres 5 Å across did so, and at most kT/h. A barrier to rejoining, a change of spin or the need to line up makes the real rate lower, perhaps by powers of ten. It's the forward rate alone, in the high-pressure limit, so a small molecule at a reactor's pressure can be far slower, and a surface far faster. The rates aren't checked against measurements, and an error of 10 kJ/mol changes one 8-fold at 300 °C. The methods share their entropies, whose error can be tenfold too, and isn't in the spread.", "200 °C": {"log10_of_the_rate_per_s": {"ωB97M-V": -3.4, "PBE0-D3(BJ)": -6.4, "r²SCAN-D4": -8.4, "ωB97M(2)": -6.0, "CCSD(T)": -5.2}, "spread_across_methods_in_powers_of_ten": 5.0, "in_ωB97M-V": {"set_by": "the products' parting", "ΔH_kJ_per_mol": 197, "log10_of_the_prefactor_of_exp(−ΔH/RT)_per_s": 18.3}}, "300 °C": {"log10_of_the_rate_per_s": {"ωB97M-V": 0.4, "PBE0-D3(BJ)": -2.1, "r²SCAN-D4": -3.7, "ωB97M(2)": -1.8, "CCSD(T)": -1.1}, "spread_across_methods_in_powers_of_ten": 4.1, "in_ωB97M-V": {"set_by": "the products' parting", "ΔH_kJ_per_mol": 196, "log10_of_the_prefactor_of_exp(−ΔH/RT)_per_s": 18.3}}, "400 °C": {"log10_of_the_rate_per_s": {"ωB97M-V": 3.0, "PBE0-D3(BJ)": 0.9, "r²SCAN-D4": -0.4, "ωB97M(2)": 1.2, "CCSD(T)": 1.8}, "spread_across_methods_in_powers_of_ten": 3.5, "in_ωB97M-V": {"set_by": "the products' parting", "ΔH_kJ_per_mol": 195, "log10_of_the_prefactor_of_exp(−ΔH/RT)_per_s": 18.2}}}, "species": [{"species": "Rh(Me-amd)(CO)2", "name": "dicarbonyl(N,N'-dimethylacetamidinato)rhodium", "formula": "C6H9N2O2Rh", "spin": "singlet", "spins_tried": ["singlet", "triplet"], "starts_relaxed": {"by the learned potential": 30, "by DFT, until clearly higher": 2}, "in_PBE0-D3(BJ)": {"bonds_to_the_centre": [{"ligand": "Me-amd", "count": 1, "binds": "by 2 of its 2 possible donor atoms", "distances_Å": {"Rh–N": [2.067, 2.068]}, "sum_of_those_bonds'_orders": 0.77, "ligand's_intrinsic_charge_e": -0.34}, {"ligand": "CO", "count": 2, "distances_Å": {"Rh–C": 1.846}, "bond_order": 1.02, "relaxed_force_constant_N_per_m": 327, "ligand's_intrinsic_charge_e": -0.05}], "angles_degrees": {"C–Rh–C": [91], "C–Rh–N": [103, 166, 167], "N–Rh–N": [64]}, "centre's_charge_e": {"intrinsic": 0.45, "Bader": 0.65}, "dipole_moment_D": 3.95, "highest_filled_level_eV": -5.96, "orbital_gap_eV": 4.67, "zero_point_energy_kJ_per_mol": 390.3, "entropy_at_298_K_J_per_mol_K": 486, "strongest_harmonic_infrared_bands_[cm⁻¹,km/mol]": [[1432, 94], [1585, 214], [2095, 983], [2159, 716], [2997, 187]], "atoms_Å": "Rh 0.000 0.000 0.000; C 0.494 -2.272 -2.300; N -0.063 -1.763 -1.079; C -0.148 -2.470 0.038; C 0.166 -3.922 0.167; N -0.520 -1.701 1.053; C -0.473 -2.147 2.416; H -0.031 -3.170 -2.641; H 0.383 -1.520 -3.080; H 1.562 -2.512 -2.221; H -0.607 -4.426 0.747; H 0.252 -4.402 -0.804; H 1.111 -4.052 0.702; H -1.024 -3.083 2.555; H -0.939 -1.398 3.054; H 0.551 -2.303 2.781; C 0.503 1.241 -1.270; O 0.825 1.987 -2.069; C -0.048 1.313 1.296; O -0.076 2.105 2.115"}}, {"species": "Rh(Me-amd)(CO)", "name": "carbonyl(N,N'-dimethylacetamidinato)rhodium", "formula": "C5H9N2ORh", "spin": "singlet", "spins_tried": ["singlet", "triplet"], "starts_relaxed": {"by the learned potential": 82, "by DFT, until clearly higher": 2}, "in_PBE0-D3(BJ)": {"bonds_to_the_centre": [{"ligand": "Me-amd", "count": 1, "binds": "by 2 of its 2 possible donor atoms", "distances_Å": {"Rh–N": [1.977, 2.088]}, "sum_of_those_bonds'_orders": 1.07, "ligand's_intrinsic_charge_e": -0.21}, {"ligand": "CO", "count": 1, "distances_Å": {"Rh–C": 1.82}, "bond_order": 1.18, "relaxed_force_constant_N_per_m": 351, "ligand's_intrinsic_charge_e": -0.13}], "angles_degrees": {"C–Rh–N": [100, 164], "N–Rh–N": [64]}, "centre's_charge_e": {"intrinsic": 0.34, "Bader": 0.52}, "dipole_moment_D": 3.93, "highest_filled_level_eV": -5.56, "orbital_gap_eV": 3.6, "zero_point_energy_kJ_per_mol": 367.0, "entropy_at_298_K_J_per_mol_K": 450, "strongest_harmonic_infrared_bands_[cm⁻¹,km/mol]": [[1430, 98], [1567, 118], [1596, 210], [2079, 979], [3002, 167]], "atoms_Å": "Rh 0.000 0.000 0.000; C 1.412 -1.427 -2.645; N 0.896 -1.358 -1.309; C 0.183 -2.322 -0.761; C -0.064 -3.673 -1.341; N -0.329 -1.909 0.397; C -1.429 -2.536 1.066; H 0.642 -1.232 -3.403; H 2.194 -0.678 -2.771; H 1.860 -2.401 -2.868; H -0.180 -4.418 -0.556; H 0.754 -3.975 -1.993; H -0.982 -3.664 -1.935; H -2.391 -2.338 0.580; H -1.288 -3.620 1.118; H -1.486 -2.163 2.088; C -0.938 0.764 1.360; O -1.557 1.188 2.228"}}, {"species": "CO", "name": "carbon monoxide", "formula": "CO", "smiles": "[C-]#[O+]", "spin": "singlet"}], "run_times": ["search over shapes, conformers and spins, with the learned potential OrbMol-v2, 3 runs (2 to 20 atoms): 11 to 274 s each on 4 vCPUs (AMD EPYC, Intel Xeon).", "PBE0-D3(BJ) relaxations and vibrations, in the DFT code, 2 runs (18 to 20 atoms): 524 to 625 s each on 8 vCPUs (AMD EPYC).", "single points in four functionals, with PBE0's charges and bond orders, in the DFT code, 2 runs (18 to 20 atoms): 208 to 723 s each on 8 vCPUs (AMD EPYC).", "PBE0-D3(BJ) relaxations and vibrations, in the DFT code (2 atoms): 6 s on 4 vCPUs (AMD EPYC).", "single points in four functionals, with PBE0's charges and bond orders, in the DFT code (2 atoms): 9 s on 4 vCPUs (AMD EPYC).", "PBE0 single points without and with spin–orbit coupling, in the DFT code, 2 runs (18 to 20 atoms): 17 to 34 s each on 8 vCPUs (AMD EPYC).", "CCSD(T) in a triple-zeta basis, and MP2 in a quadruple-zeta one, in the DFT code (20 atoms): 29 s on one H200.", "CCSD(T) in a triple-zeta basis, and MP2 in a quadruple-zeta one, in the DFT code (18 atoms): 703 s on 16 vCPUs (AMD EPYC).", "PBE0 single points without and with spin–orbit coupling, in the DFT code (2 atoms): 3 s on 4 vCPUs (AMD EPYC).", "CCSD(T) in a triple-zeta basis, and MP2 in a quadruple-zeta one, in the DFT code (2 atoms): 3 s on 4 vCPUs (AMD EPYC).", "PBE0-D3(BJ) single points of the two unrelaxed fragments, in the DFT code (18 atoms): 41 s on 8 vCPUs (AMD EPYC)."]}